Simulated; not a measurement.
{"formula": "SrS3", "space_group": "P-42_1m", "property": "point defect", "of": {"defect": "Cl on S's site", "site": ["S", "4e", 0.1846, 0.6846, 0.4734]}, "method": {"name": "HSE06 supercell at one k-point, with the atoms held where r²SCAN left them after a search in PBEsol, and corrected for its size", "program": "VASP 6.6.1, with our DFT code for the band gap and the permittivities, and pydefect 0.10.1 for the correction", "known_error": "Twenty donors' levels were 0.13 eV from measured ones on average, but the eight deeper than 0.1 eV were 0.3 off and the worst 1.2; it binds localised holes less deeply than our study in r²SCAN, by up to 2 eV in the widest gaps."}, "notes": ["Charges from +1 to −1 were calculated, in a supercell of 48 atoms whose images lie 9.5 Å apart. There, at one mean-value k-point, away from Γ, VASP relaxed eleven defect structures with PBEsol, and then, with r²SCAN, the best at each charge that the defect held. A relaxation stops, often at its first step in the second functional, once it is predicted to gain under 4 meV more in the first or 8 meV in the second, and that gain is counted. One that runs out of steps may have up to 50 meV left. The size correction (after Kumagai and Oba) uses a static permittivity of 11.3 to 14.2 by axis. Of two sites it is on the one that is lowest at a charge of +1, by 0.98 eV in PBEsol. Its other charges were started only there, and on another site its levels may differ.", "Only the nearest neighbours are listed, so longer bonds may be left out.", "The remaining notes are on the crystal's structure and ground state.", "The gap in r²SCAN is typically 20 to 30% too narrow, by our tests."], "caution": "Some of these results are doubtful; see the notes after them.", "structure": {"cell": {"a": 6.752, "c": 3.961}, "sites": [["Sr", "2a", 0, 0, 0], ["S", "2c", 0, 0.5, 0.1936], ["S", "4e", 0.1846, 0.6846, 0.4734]], "relaxed_in": "r²SCAN", "starting_structure": "a calculated one from the Materials Cloud three-dimensional crystals database, as copied in the data set Massive Atomic Diversity"}, "values": {"host_band_gap_eV": 2.59, "stable_charges": [1, 0, -1], "transition_levels": [{"charges": "+1/0", "above_valence_band_eV": 0.68, "below_conduction_band_eV": 1.91}, {"charges": "0/-1", "above_valence_band_eV": 1.19, "below_conduction_band_eV": 1.4}]}, "ground_state": {"method": "r²SCAN", "program": "our DFT code", "energy_above_hull_meV_per_atom": 40, "magnetic_order": "none"}, "notes_on_the_results": {"notes": ["VASP then ran HSE06 on four of the defect's structures and on the perfect cell, with the atoms held. Those are the states that were stable in r²SCAN or might become so, and the hybrid hasn't tested any other charge. The valence-band top is the perfect cell's highest level, moved by r²SCAN's step from its k-point to the true top, and the gap of 2.6 eV is HSE06's by our DFT code.", "As the Fermi level rises through the gap, the defect's charge goes from +1 to 0, then −1. (+1/0) lies 0.68 eV above the valence-band top and 1.91 eV below the conduction-band bottom. (0/−1) lies 1.19 eV above the valence-band top and 1.40 eV below the conduction-band bottom.", "Counting from the valence-band top, the study from r²SCAN's energies, in the same gap, has (+1/0) unsettled at 0.60 eV; (0/−1) at 1.32 eV. That study's energy at a charge of 0 isn't plain r²SCAN's, whose self-interaction tends to spread a carrier. The trapped hole's energy is taken from its orbital, as calculated in the same structure without that carrier.", "At a charge of +1, it has 5 S at 2.84 to 3.45 Å and 4 Sr at 3.08 to 3.22 Å, where S had 5 S at 2.08 to 3.50 Å and 4 Sr at 3.10 to 3.23 Å, and one S atom has moved 0.8 Å away from the defect's site. At a charge of 0, with one unpaired electron and 75% of the atoms' spin on two S, it has 5 S at 2.92 to 3.35 Å and 4 Sr at 3.10 Å, where S had 5 S at 2.08 to 3.50 Å and 4 Sr at 3.10 to 3.23 Å. At a charge of −1, it has 4 Sr at 2.96 to 3.12 Å and 7 S at 3.09 to 3.61 Å, where S had 7 S at 2.08 to 3.50 Å and 2 Sr at 3.10 Å, and lies 0.5 Å off the site.", "With self-interaction taken out, the study in r²SCAN traps a hole 1.32 eV from the valence-band top, at a charge of 0. Methods can differ by half an eV or more on such a carrier, even on one structure.", "HSE06 often makes so wide a gap too narrow, by a few tenths of an eV or, in the widest, by over 2 eV, so levels may lie further from one edge or both than is given, and one just inside the true gap may be missed.", "The remaining notes are on the crystal's structure and ground state.", "Another structure of this formula, one from the Materials Project in space group Aea2, lies 7 meV per atom below the crystal."]}, "run_times": {"this_property": ["Our DFT code, r²SCAN single point (8 atoms, 48 k-points): 5 s on 4 vCPUs (AMD EPYC).", "Our DFT code, HSE06 single point with band energies (8 atoms, 54 k-points, bands at 3 k-points): 29 s on 16 vCPUs (AMD EPYC).", "Our DFT code, r²SCAN single point with band energies (8 atoms, 108 k-points, bands at 4 k-points): 8 s on 4 vCPUs (AMD EPYC).", "Our DFT code, r²SCAN DFPT Γ-point phonons, permittivity and Born charges with their ground state (8 atoms, 80 k-points, further k-points of its own for the field's response): 18 s on 16 vCPUs (AMD EPYC).", "pydefect, finite-size charge corrections, 25 runs: 2 to 4 s each on 4 vCPUs, summing to 58 s.", "Its runs, timed or not, include those on the perfect crystal, and the semilocal search for the defect's structures."]}}